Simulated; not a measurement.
{"formula": "AgAu2Bi2", "space_group": "P4/mbm", "property": "orbital make-up of the electronic states", "method": {"name": "r²SCAN, with Löwdin's projections of the states", "program": "our DFT code", "known_error": "In our tests on 61 crystals, our DFT code and VASP agreed within 0.05 eV on a centre and 1 point on a share nine times in ten, but another choice of orbitals often changes a share by 10 to 60% of itself, and typically moves a centre by 0.1 eV, or by 0.3 for an early metal's d and 0.7 for a metal's p."}, "notes": ["Our DFT code projects the states on free atoms' orbitals, made orthogonal by Löwdin's method, and our own script averages over energy, so counts and shares are approximate.", "A shell's centre is the mean energy of the middle 80% of its filled states, over all its element's atoms, and its marks are the means around their 10% and 90% points. Its count includes its share of the bonds, so a formally empty shell has one too.", "Energies are from the Fermi level, and states are counted down to −12 eV, or −17 for Bi 6s and Bi 6p. A shell may have gaps between its marks, so its centre is a mean and needn't be a level. Weight in a distant band can pull a mark far out, and the centre too.", "Densities of states are of both spins, and are converged to about 5%, except beside narrow peaks and in dips. Those at the Fermi level are averaged over about 0.1 eV, so beside a steep edge they take in its tail.", "The rest of the states lies in shells that aren't named, such as most elements' outer s, or in no orbital, as between the atoms. Most metals' empty p shells aren't projected on, so their neighbours' counts and shares take in part of that weight.", "These states are calculated without spin–orbit coupling, which would split Au 5d and Bi 6p."], "values": {"filled_shells": {"Ag 4d": {"electrons_per_atom": 9.9, "centre_eV": -4.55, "lower_mark_eV": -5.7, "upper_mark_eV": -3.5}, "Au 5d": {"electrons_per_atom": 9.7, "centre_eV": -4.72, "lower_mark_eV": -5.9, "upper_mark_eV": -3.2}, "Bi 6s": {"electrons_per_atom": 2.0, "centre_eV": -11.02, "lower_mark_eV": -12.4, "upper_mark_eV": -4.4}, "Bi 6p": {"electrons_per_atom": 3.3, "centre_eV": -3.35, "lower_mark_eV": -6.4, "upper_mark_eV": -0.6}}, "states_at_the_fermi_level_per_eV_per_atom": 0.36, "mean_states_per_eV_per_atom_in_ranges_from_the_fermi_level": {"−1.5 to 0 eV": 0.4, "−0.3 to 0 eV": 0.39, "0 to 0.3 eV": 0.41, "0 to 1.5 eV": 0.39}, "shares_at_the_fermi_level_percent": {"Bi 6p": 61, "Au 5d": 9, "Ag 4d": 2, "Bi 6s": 2, "the rest": 26}, "states_at_the_fermi_level_per_eV_per_atom_of_its_element": {"Ag 4d": 0.042, "Au 5d": 0.078, "Bi 6s": 0.02, "Bi 6p": 0.55}}, "structure": {"cell": {"a": 7.373, "c": 4.288}, "sites": [["Ag", "2a", 0, 0, 0], ["Au", "4g", 0.1379, 0.6379, 0], ["Bi", "4h", 0.3309, 0.8309, 0.5]], "relaxed_in": "r²SCAN", "starting_structure": "a calculated one from the Alexandria database"}, "ground_state": {"method": "r²SCAN", "program": "our DFT code", "energy_above_hull_meV_per_atom": 119, "magnetic_order": "none"}, "notes_on_the_results": {"notes": ["Within 1.5 eV of the Fermi level the density of states, per eV and atom and averaged over about 0.1 eV, is highest (0.49) at −1.25 eV. Within 1.5 eV of the Fermi level it is lowest (0.27) at +0.50 eV."]}, "run_times": {"this_property": ["Our DFT code, r²SCAN single point with density of states (10 atoms, 200 k-points, 1,215-point k-mesh for the density of states): 11 s on 16 vCPUs (AMD EPYC)."]}}